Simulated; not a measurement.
{"formula": "Mg5Pd", "space_group": "P-62m", "property": "relaxed structure and formation energy", "method": {"name": "r²SCAN", "program": "dft", "known_error": "On alloys and other crystals with few anions or none in our tests, it missed measured formation enthalpies by 0.05 eV per atom and volumes by 1.5% on average. Its competing phases and elements may have used any of our builds. Put on one zero, their energies agreed within 0.13 meV per atom in nine of ten, but about one magnetic run in fifty ended in another state."}, "notes": ["A learned potential took the relaxation's first steps, and DFT finished it. No distortion of lower symmetry was looked for, except any that an order of spins or orbitals brings, so the crystal may be unstable against one.", "The hull is built from a list of measured and predicted phases of these elements, in the same method. Most of those were relaxed by a learned potential and then loosely by DFT, which in a few left the potential's cell as it was.", "In our tests the cohesive energies of 22 transition metals missed by 0.4 eV per atom on average, and a compound carries its elements' errors in proportion.", "The states at the Fermi level are averaged over about 0.1 eV.", "A label such as Mg1 counts that element's sites, in the structure's order.", "The formation energy is relative to hcp Mg and fcc Pd (ferromagnetic in r²SCAN, unlike the real metal; the moments lower that metal by about 10 meV per Pd atom).", "The relaxed crystal is itself among the listed phases, one from the Materials Project."], "structure": {"cell": {"a": 5.287, "c": 4.817}, "sites": [["Mg", "2c", "1/3", "2/3", 0], ["Mg", "3g", 0.3139, 0, 0.5], ["Pd", "1a", 0, 0, 0]], "relaxed_in": "r²SCAN", "before_relaxation": {"source": "a calculated one from the Materials Project", "space_group": "P-62m", "cell": {"a": 5.259, "c": 4.822}, "sites": [["Mg", "2c", "1/3", "2/3", 0], ["Mg", "3g", 0.313, 0, 0.5], ["Pd", "1a", 0, 0, 0]]}}, "values": {"formation_energy_eV_per_atom": -0.226, "energy_above_hull_meV_per_atom": 61, "cohesive_energy_eV_per_atom": 2.34, "band_gap_eV": 0.0, "states_at_fermi_level_per_eV_per_atom": 0.36, "unenhanced_sommerfeld_coefficient_mJ_per_K2_per_mol_of_atoms": 0.85, "density_g_per_cm3": 3.25, "volume_Å3_per_atom": 19.43, "magnetic_order": "none", "dimensions_of_bonding": 3, "is_polar": false, "nearest_neighbours_Å": {"Mg–Mg": 2.87, "Mg–Pd": 2.93}, "neighbours": {"Mg1": "9 Mg (6 at 3.02 and 3 at 3.05 Å) and 3 Pd at 3.05 Å [anticuboctahedron]", "Mg2": "10 Mg (2 at 2.87, 4 at 3.02 and 4 at 3.14 Å) and 2 Pd at 2.93 Å [anticuboctahedron]", "Pd": "12 Mg (6 at 2.93 and 6 at 3.05 Å) [anticuboctahedron]"}, "lowest_mixture_of_other_formulas": [{"formula": "Mg26Pd7", "space_group": "Fm-3", "share_of_atoms": 0.786, "formation_energy_eV_per_atom": -0.366, "structure_is_by_analogy": true}, {"formula": "Mg", "share_of_atoms": 0.214}], "energy_above_that_mixture_meV_per_atom": 61}, "notes_on_the_results": {"notes": ["Another structure of this formula, one from Alexandria in space group P4/mmm, lies 23 meV per atom below the crystal. That structure has a formation energy of −0.249 eV per atom and 20.1 Å³ per atom, and is listed with 6 atoms in its primitive cell. On its own mesh of k-points, that structure's gap is zero in r²SCAN.", "No moments survive from a start with parallel spins."]}, "run_times": {"relaxation_and_ground_state": ["The learned potential PET-MAD, first guess at the structure, which DFT may not use (6 atoms): 14 s on 4 vCPUs (AMD EPYC).", "r²SCAN single point, 4 runs (6 atoms): from 5 s (392 k-points, light settings) to 12 s (10×10×10 k-mesh) on 4 vCPUs (Intel Xeon), summing to 33 s.", "r²SCAN relaxation, 2 runs (6 atoms): 10 s (10×10×10 k-mesh, 4 steps) and 11 s (392 k-points, 5 steps) on 4 vCPUs.", "r²SCAN single point with band energies (6 atoms, 8×8×8 k-mesh, bands at 172 k-points): 12 s on 16 vCPUs (Intel Xeon).", "Together these used 7.7 vCPU-minutes."]}}